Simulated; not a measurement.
{"formula": "UNi2B2C", "space_group": "I4/mmm", "property": "altermagnetism and spin splitting", "method": {"name": "r²SCAN", "program": "dft", "known_error": "Its classing of a given order agreed with a second analysis for all 137 antiferromagnets in our tests, so it is as sure as the calculated order and structure."}, "notes": ["In the calculated order, spins are opposed in half of the U–U pairs at 3.52 Å and in all at 4.98 Å. The real crystal's pattern can be another.", "The values leave out spin–orbit coupling.", "The remaining notes are on the crystal's structure and ground state.", "A partly filled 5f shell has several states in r²SCAN, and a calculation can end in one that is up to 0.1 eV per atom above the lowest, with another gap and another ranking of the magnetic orders. In our tests, r²SCAN's volumes for metals with moments on uranium ran from 4% too small to 7% too large.", "The moments on uranium are the spins alone, without the orbital moment, which opposes the spin and is usually as large or larger. The real moments on uranium, and their order, may be quite different, and in many such metals they vanish.", "DFT can miss strong correlation in the 5f bands of uranium, so the real states at the Fermi level may be quite different.", "r²SCAN can give a metal moments that are too large, or that the real one lacks, and can choose the wrong order."], "caution": "The crystal's structure or ground state is in some doubt; see the notes after the results.", "values": {"is_altermagnet": false, "largest_spin_moment_within_a_sphere_μB": 1.63}, "structure": {"cell": {"a": 3.521, "c": 10.411}, "sites": [["U", "2a", 0, 0, 0], ["Ni", "4d", 0, 0.5, 0.25], ["B", "4e", 0, 0, 0.3549], ["C", "2b", 0, 0, 0.5]], "relaxed_in": "r²SCAN", "starting_structure": "a calculated one from the Materials Project"}, "ground_state": {"method": "r²SCAN", "program": "dft", "energy_above_hull_meV_per_atom": 0, "magnetic_order": "antiferromagnetic"}, "notes_on_the_results": {"notes": ["It isn't an altermagnet, since a translation takes one spin's atoms to the other's, which makes the two spins' bands the same at every k-point. None of the orders that were searched is one.", "The remaining notes are on the crystal's structure and ground state.", "In its magnetic order, a distortion strains the crystal by up to 0.9%, which is averaged out in the structure that is given."]}}